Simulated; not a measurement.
{"formula": "Mg3MoN4", "space_group": "Pmn2_1", "property": "electronic permittivity and Born charges", "method": {"name": "HSE06 perturbation theory, with the ions held, on the structure from r²SCAN", "program": "dft", "known_error": "In our tests of HSE06 on 19 crystals without moments, the electronic permittivity was typically 2% from the measured one, and at worst 35% too low."}, "notes": ["The indices and the reflectance, at normal incidence, hold well below the gap and above the vibrations, and the polarisability is by Clausius and Mossotti's relation. A single permittivity is a mean over directions, and the single index and the reflectance follow from the mean electronic permittivity. The principal indices are listed lowest first, and the birefringence is their spread.", "Tensors have x along a and y in the plane of a and b, and a Born tensor is that of the atom at its site's listed position, with a row for each direction of the field. An element's sites are numbered in the structure's order.", "The structure's stability wasn't tested in HSE06.", "The remaining notes are on the crystal's structure and ground state.", "The gap in r²SCAN is typically 20 to 30% too narrow, by our tests."], "caution": "The crystal's structure or ground state is in some doubt; see the notes after the results.", "values": {"electronic_permittivity": 4.73, "refractive_index": 2.17, "principal_refractive_indices": [2.131, 2.183, 2.208], "birefringence": 0.077, "reflectance_below_the_gap": 0.137, "electronic_polarisability_Å3_per_formula_unit": 13.5, "electronic_permittivity_tensor": [[4.77, 0, 0], [0, 4.54, 0], [0, 0, 4.88]], "born_charges_e": [{"site": "Mg1", "mean": 2.1, "tensor": [[2.59, 0, 0], [0, 1.51, 0.12], [0, -0.58, 2.2]]}, {"site": "Mg2", "mean": 2.12, "tensor": [[1.79, -0.31, -0.31], [0.37, 2.39, 0.06], [0.46, -0.3, 2.17]]}, {"site": "Mo", "mean": 3.53, "tensor": [[3.74, 0, 0], [0, 3.07, 0.01], [0, 0.09, 3.77]]}, {"site": "N1", "mean": -2.38, "tensor": [[-1.56, 0, 0], [0, -3.65, -0.7], [0, -0.7, -1.93]]}, {"site": "N2", "mean": -2.39, "tensor": [[-1.44, 0, 0], [0, -1.24, 0], [0, -0.06, -4.48]]}, {"site": "N3", "mean": -2.55, "tensor": [[-3.46, 1.26, -0.75], [0.75, -2.24, 0.36], [-0.71, 0.31, -1.95]]}]}, "structure": {"cell": {"a": 6.727, "b": 5.816, "c": 5.227}, "sites": [["Mg", "2a", 0, 0.1612, 0], ["Mg", "4b", 0.2476, 0.3309, 0.4993], ["Mo", "2a", 0, 0.8293, 0.4905], ["N", "2a", 0, 0.1351, 0.5967], ["N", "2a", 0, 0.8266, 0.1379], ["N", "4b", 0.2306, 0.6774, 0.5974]], "relaxed_in": "r²SCAN", "starting_structure": "a calculated one from the Materials Project"}, "ground_state": {"method": "r²SCAN", "program": "dft", "energy_above_hull_meV_per_atom": 0, "magnetic_order": "none"}, "notes_on_the_results": {"notes": ["The field's k-mesh was a little too coarse. So the response is corrected by two thirds of the change that r²SCAN shows from that mesh to a converged one, since HSE06's electronic permittivity changed by about that share in our tests. Uncorrected, its mean is 4.71.", "The remaining notes are on the crystal's structure and ground state.", "Learned potentials relaxed some other structures of this formula and put them higher, and DFT didn't calculate them, so one may still be lower."]}, "run_times": {"this_property": ["HSE06 single point (16 atoms, 3×3×3 k-mesh): 27 s on 16 vCPUs (Intel Xeon).", "HSE06 DFPT permittivity and Born charges with their ground state (16 atoms, 3×3×3 k-mesh): 10 min on 16 vCPUs (AMD EPYC).", "r²SCAN DFPT permittivity and Born charges with their ground state, 2 runs (16 atoms): 52 s (3×3×3 k-mesh) and 91 s (48 k-points, 192-point k-mesh for the field's response in a reduced basis) on 16 vCPUs (AMD EPYC).", "Together these used 3.4 vCPU-hours."]}}